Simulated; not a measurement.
{"formula": "KMo3O9", "space_group": "C2/m", "property": "relaxed structure and ground state", "method": {"name": "r²SCAN+U (U = 2.7 eV on Mo)", "program": "dft", "in_general": "The crystal is relaxed with density functional theory in a plane-wave PAW code, using r²SCAN+U, with spin. That is r²SCAN, a meta-GGA functional, with Dudarev's U of 1.4 eV on Ti, 1 eV on V, 1 eV on Cr, 1.7 eV on Mn, 2.5 eV on Fe, 2.3 eV on Co, 2.4 eV on Ni, 2.7 eV on Mo and 3 eV on W. DFT starts from a learned potential's guess (PET-MAD or PET-OMat) where that lies near the starting structure, and from the starting structure too where the guess goes far. A few collinear magnetic orders are tried wherever a moment survives, and the relaxation keeps the starting symmetry unless such an order, or an order of the orbitals, lowers it. All this is at 0 K, for perfectly ordered crystals, without zero-point energy, spin–orbit coupling or long-range dispersion forces. Each U acts on the metal's d orbitals, made orthogonal to its neighbours' orbitals. Shinagawa et al. fitted the values to oxides' enthalpies and cathodes' voltages (2026, arXiv:2611.35542), and we refitted V's and Fe's to measured enthalpies, since theirs act on other orbitals and are too strong on these. With a U the d electrons can settle in several states. So where a magnetic ion's electrons have a choice of orbitals, or a magnet has little or no gap, the DFT code searches for the lowest state within the cell. Where its orbitals have less symmetry than the crystal, the atoms are free to follow. Bonding puts some charge into orbitals that are formally empty, most often under 0.4 of an electron for each orbital and spin, but up to about 0.75 in those that point at the anions around trivalent or tetravalent Mn or Ni. So a d shell's printed occupations add up to more than its ion's count, by about 0.3 for a divalent ion in an oxide, 1 for a trivalent one, 2 for a tetravalent one, and 2 to 4.5 where it is formally empty.", "caveats": ["The reference energies of O₂, F₂, Cl₂ and each metal with a U, and most values of U, were fitted to measured formation enthalpies, which may have included this crystal's."]}, "structure": {"cell": {"a": 14.634, "b": 7.666, "c": 6.409, "beta": 92.4}, "sites": [["K", "4i", 0.1909, 0, 0.8391], ["Mo", "4i", 0.3768, 0, 0.3616], ["Mo", "8j", 0.0604, 0.2399, 0.2665], ["O", "4g", 0, 0.2442, 0], ["O", "4i", 0.0374, 0, 0.2942], ["O", "4i", 0.2763, 0, 0.4856], ["O", "4i", 0.3481, 0, 0.102], ["O", "4i", 0.4609, 0, 0.6943], ["O", "8j", 0.0826, 0.2634, 0.5861], ["O", "8j", 0.1702, 0.2348, 0.1993]], "relaxed_in": "r²SCAN+U (U = 2.7 eV on Mo)", "starting_structure": "a measured one from the Crystallography Open Database", "before_relaxation": {"space_group": "C2/m", "cell": {"a": 14.299, "b": 7.737, "c": 6.394, "beta": 92.62}, "sites": [["K", "4i", 0.183, 0, 0.8351], ["Mo", "4i", 0.377, 0, 0.3594], ["Mo", "8j", 0.0601, 0.2396, 0.269], ["O", "4g", 0, 0.2415, 0], ["O", "4i", 0.0401, 0, 0.2951], ["O", "4i", 0.2739, 0, 0.4824], ["O", "4i", 0.3473, 0, 0.0967], ["O", "4i", 0.4615, 0, 0.6897], ["O", "8j", 0.0835, 0.2622, 0.5911], ["O", "8j", 0.1726, 0.2412, 0.2037]]}}, "values": {"volume_Å3_per_atom": 13.81, "density_g_per_cm3": 4.35, "formation_energy_eV_per_atom": -2.004, "band_gap_eV": 0.84, "least_direct_gap_eV": 0.86, "magnetic_order": "antiferromagnetic", "net_spin_moment_μB_per_formula_unit": 0.0, "largest_atomic_spin_moment_μB": 0.18}, "measured": ["Measured at an unlisted temperature: a = 14.299 Å, b = 7.737 Å, c = 6.394 Å and β = 92.62° (Zeitschrift für Naturforschung B 32, 365, 1977; COD 7221173). The relaxed volume is 1.7% larger. In the measured cell, the relaxed fractional coordinates put every atom within 0.12 Å of its measured place."], "notes_on_the_results": {"notes": ["Relaxed KMo₃O₉: space group C2/m, 26 atoms in the primitive cell, 13.81 Å³ per atom, 4.35 g/cm³", "Neighbours: K has 9 O (8 at 2.63 to 3.00 and 1 at 3.41 Å) [2 more O at 3.55 Å]. Mo1 has 6 O (2 at 1.70, 2 at 1.93 and 2 at 2.42 Å, the nearest two 106° apart) [MoO₆ octahedron, uneven bonds, angles 70 to 106°]. Mo2 has 6 O (5 at 1.68 to 2.07 and 1 at 2.34 Å) [MoO₆ octahedron, uneven bonds, angles 73 to 102°]. O1 has 2 Mo at 1.89 Å (178° apart). O2 has 2 Mo at 1.88 Å (156° apart) and 1 K at 3.41 Å. O3 and O4 have 1 Mo at 1.70 Å and 1 K at 2.63 to 2.80 Å. O5 has 4 Mo (2 at 2.04 and 2 at 2.42 Å, the nearest two 157° apart). O6 has 3 Mo (1 at 1.93, 1 at 2.07 and 1 at 2.34 Å, the nearest two 107° apart) and 1 K at 3.00 Å. O7 has 1 Mo at 1.68 Å and 2 K at 2.89 and 2.95 Å. The shortest Mo–Mo distance is 3.21 Å and K–Mo 3.87 Å.", "Formation energy: −2.004 eV per atom, from bcc K (space group Im-3m), Mo's fitted energy and O₂'s fitted energy.", "Magnetism: antiferromagnetic, with no net moment. Spins are opposed in all of the Mo2–Mo2 pairs at 3.54 Å and in none at 3.68 Å. The spins form alternating (001) layers, 3.0 to 3.4 Å apart. The pairs that O bridges at over 140° are Mo–O–Mo at 3.68 Å (156°) and 3.99 Å (157°), all parallel; and Mo–O–Mo at 3.78 Å (178°), all opposed. The moments within atomic spheres, whose radii are about 0.4 of each atom's shortest bond and so grow with it, are Mo2 ±0.18, O2 ±0.08, O7 ±0.04 μB.", "This is the lowest state found from five collinear starts. On the structure relaxed from parallel spins, rougher runs with fewer k-points give the states these energies in meV per magnetic atom, by the share of Mo2–Mo2 pairs that are opposed: this order (all at 3.54 Å, none at 3.68 Å, all at 3.77 Å, none at 3.99 Å and all at 6.20 Å), −25; none at 3.54 Å, all at 3.68 Å, none at 3.77 Å, all at 3.99 Å and all at 6.20 Å, −23; no moments, 0; none at 3.54 Å, none at 3.68 Å, none at 3.77 Å, none at 3.99 Å and all at 6.20 Å, +80. With each relaxed and with the full k-points, this state lies 26 meV per magnetic atom below the state without moments. In the list, the state at +80 is a metal. The atoms that count as magnetic here are 2/3 of the Mo.", "Occupations of the d shells' natural orbitals, out of 1 for each spin, with U = 2.7 eV on Mo: Mo1, 0.43, 0.42, 0.39, 0.38 × 2 in both spins; Mo2, majority 0.67, 0.42, 0.38, 0.37, 0.36 and minority 0.41, 0.36, 0.35 × 2, 0.31.", "A run that starts from free atoms' orbitals, with high parallel spins, ends instead in a metal. That lies 14 meV per atom above the lowest state that a search of the orbitals finds, with both on a starting guess that a learned potential had relaxed and DFT hadn't.", "Band gap (r²SCAN+U): 0.84 eV, indirect, from the zone-boundary point k = (0.5, 0.5, 0) to the zone-boundary point k = (0.5, 0.5, −0.5). The least direct gap is 0.86 eV, at the zone-boundary point k = (0.5, 0.5, 0). Here k is in the reciprocal axes of the conventional cell."]}, "run_times": {"this_calculation": ["The learned potential PET-MAD, first guess at the structure, which DFT may not use (26 atoms): 11 s on 4 vCPUs (Intel Xeon).", "r²SCAN+U single point, 2 runs (26 atoms, 30 k-points, spin-polarised): 16 to 29 s each on 16 vCPUs.", "r²SCAN+U search for the lowest filling of the orbitals (26 atoms, 9 k-points, spin-polarised, light settings): 3.5 min on 4 vCPUs (AMD EPYC).", "r²SCAN+U relaxation, 3 runs (26 atoms): from 14 s (30 k-points, 8 steps) to 50 s (48 k-points, spin-polarised, 6 steps) on 16 vCPUs, summing to 99 s.", "r²SCAN+U single point, 3 runs (26 atoms, 16 k-points, light settings): from 8 s to 16 s (spin-polarised) on 4 vCPUs (AMD EPYC), summing to 39 s.", "r²SCAN+U single point, 5 runs: from 10 s (26 atoms, 16 k-points, spin-polarised, light settings) to 83 s (26 atoms, 120 k-points, spin-polarised) on 16 vCPUs (AMD EPYC), summing to 2.7 min.", "r²SCAN+U single point with band energies, 2 runs (26 atoms, 120 k-points, spin-polarised): 47 s (bands at 52 k-points) and 62 s (bands at 118 k-points) on 16 vCPUs (AMD EPYC).", "Together these used 2.1 vCPU-hours."]}}